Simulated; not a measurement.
{"material": "Zr₂Pd on 3C-SiC(110)", "family": "contacts to silicon carbide", "design": {"semiconductor": "3C-SiC", "face": "(110)", "contact": "Zr2Pd"}, "name": "Zr₂Pd on 3C-SiC(110)", "semiconductor": "3C-SiC", "semiconductor_face": "(110)", "contact": "Zr2Pd", "contact_structure": "relaxed from COD 1522408", "contact_space_group": "I4/mmm", "spin": "none, so any magnetic order is left out", "terminating_element": null, "segregated_element": null, "method": "Periodic cells of alternating semiconductor and contact, each with two interfaces and its own orientation of the contact, which takes the strain. The learned potential PET-MAD chose each cell's endings and arrangement. Our DFT code then relaxed all but the semiconductor's middle in r²SCAN (PAW, 480 eV). A barrier joins r²SCAN's Fermi level to the bulk's HSE06 band edges through the electrostatic potential in that middle, with spin–orbit coupling in the valence edge. It and the interface energy are means of the cell's two interfaces. The interface energy is against the bulk semiconductor and the strained contact, whose strain energy is the learned potential's, at the chemical potentials given, which are in the middle of any range that is left free, and against the pure element for any added atoms. That with no reservoir has each cell at the potentials that favour it least, of those that the two crystals allow. A relaxation has settled once its forces are under 0.12 eV/Å and the next step promises under 0.03 eV, or once they are under 0.35 eV/Å and two steps have gained under 0.03 eV.", "check_against_measurements": {"summary": "This method failed its comparison with measurements on such contacts. Against 8 published barriers of cleanly laid or reacted contacts on bare 6H-SiC, it was 0.39 eV off (root mean square), and 0.18 eV too high on average. Seven more, on oxygen-covered 3C-SiC, were 0.71 eV too low. Over all 15, the difference between two contacts was 0.51 eV off, which is worse than the 0.41 eV of predicting none, and had the right sign in only 12 of 23 pairs that differ by 0.2 eV or more. Most compounds, and interface energies, are unchecked. The calculated gaps are 0.11 to 0.14 eV under the measured ones in Hara's thesis (Kyoto University). So these values are this method's, and aren't known to be a real contact's.", "properties": {}}, "notes": ["with one cell, the barrier is that of the arrangement found, and another search could give a different one", "every interface is clean and at 0 K; the search lets the outer 3 to 4 Å of each crystal mix, which for a reactive metal can take up most or all of the contact, as that may be only 11 Å thick", "the search is short and can miss the lowest arrangement, and the barriers have no image lowering or band bending", "the k-mesh is shifted to leave out the zone's centre, so states at a band's very edge aren't sampled; a negative barrier means that the Fermi level lies in the band, and its size is rough", "VASP supplied the band edges' small steps from the k-mesh to the true extrema, and the spin–orbit shift"], "electron_barrier_eV": 0.54, "hole_barrier_eV": 1.69, "hse06_band_gap_eV": 2.22, "interface_energy_J_per_m2": 1.37, "interface_energy_with_no_reservoir_J_per_m2": 1.45, "values_are": "means over the cells", "cells_without_a_result": 0, "barrier_standard_error_eV": 0.27, "barrier_standard_error_is": "from the 0.27 eV by which such a contact's cells usually scatter", "chemical_potentials_against_the_elements_eV": {"Si": -0.36, "C": -0.36, "Zr": -0.38, "Pd": -0.75}, "cells": [{"contact_face": "(001)", "contact_strains_percent": [3.2, -2.6], "area_angstrom2": 67.0, "formula": "C70Pd18Si72Zr36", "electron_barrier_eV": 0.54, "hole_barrier_eV": 1.69, "interface_energy_J_per_m2": 1.37, "k_mesh": [4, 4, 1], "largest_force_eV_per_angstrom": 0.096, "relaxation_settled": true, "thickest_mixed_layer_angstrom": 0.0, "contact_atoms": 54, "contact_atoms_over_3.6_angstrom_from_the_semiconductors": 40, "structure_from_the_learned_potential": {"lattice_angstrom": [[-6.157, 4.354, 0.0], [-3.079, -8.707, 0.0], [-3.137, -2.322, 38.693]], "species": ["Pd", "Pd", "Pd", "Pd", "Pd", "Pd", "Zr", "Zr", "Zr", "Zr", "Zr", "Zr", "Si", "C", "C", "C", "C", "Si", "Si", "Si", "Si", "C", "Si", "Si", "Si", "C", "C", "Si", "Si", "C", "C", "Si", "C", "C", "C", "Si", "Si", "C", "Si", "C", "Si", "Si", "C", "C", "Si", "C", "C", "Si", "C", "C", "Si", "Si", "Si", "Si", "C", "Si", "C", "Si", "C", "Si", "C", "Si", "C", "Si", "C", "Si", "C", "Si", "C", "Si", "C", "Si", "C", "Si", "C", "Si", "C", "Si", "C", "Si", "C", "Si", "C", "Si", "C", "Si", "C", "Si", "C", "Si", "C", "Si", "C", "Si", "C", "Si", "C", "Si", "C", "Si", "C", "Si", "C", "Si", "C", "Si", "C", "Si", "C", "Si", "C", "Si", "C", "Si", "C", "Si", "C", "Si", "C", "Si", "C", "Si", "C", "Si", "C", "Si", "C", "Si", "C", "Si", "C", "Si", "C", "C", "C", "C", "Si", "Si", "Si", "Si", "C", "C", "Si", "Si", "C", "Si", "Si", "C", "C", "Si", "Si", "C", "C", "Si", "Zr", "Zr", "Zr", "Zr", "Zr", "Zr", "Pd", "Pd", "Pd", "Pd", "Pd", "Pd", "Zr", "Zr", "Zr", "Zr", "Zr", "Zr", "Zr", "Zr", "Zr", "Zr", "Zr", "Zr", "Pd", "Pd", "Pd", "Pd", "Pd", "Pd", "Zr", "Zr", "Zr", "Zr", "Zr", "Zr", "Zr", "Zr", "Zr", "Zr", "Zr", "Zr"], "cartesian_positions_angstrom": [[-6.436, 1.384, -15.798], [-7.488, -2.783, -15.61], [-6.347, -5.689, -15.496], [-1.669, -0.124, -15.44], [-4.905, -1.239, -15.501], [-2.858, -4.565, -15.489], [-3.094, -7.072, -13.644], [-3.01, -2.052, -13.797], [-3.198, 1.119, -13.496], [-5.908, 2.902, -13.698], [-6.621, -0.309, -13.544], [-5.973, -3.938, -13.435], [-3.264, -4.486, -13.094], [-3.093, -1.024, -11.705], [-6.157, -5.421, -11.608], [-6.188, -1.049, -11.498], [-3.075, -5.55, -11.534], [-7.63, -2.221, -11.492], [-4.674, -6.545, -11.486], [-4.657, -2.104, -11.554], [-1.496, -2.105, -11.56], [-6.134, 3.367, -11.549], [-4.622, 2.244, -11.437], [-6.146, -4.368, -10.038], [-3.086, -0.014, -10.083], [-4.607, -3.269, -10.044], [-1.546, -3.252, -10.041], [-6.169, 0.016, -10.003], [-3.074, -4.364, -10.037], [-4.632, -7.643, -9.972], [-7.678, -3.289, -9.961], [-3.076, -8.691, -10.001], [-4.625, 1.078, -9.982], [-3.086, -1.09, -8.511], [-6.15, -5.442, -8.478], [-4.62, -2.178, -8.483], [-1.546, -2.17, -8.479], [-3.077, -5.443, -8.486], [-4.622, -6.536, -8.454], [-6.158, -1.081, -8.465], [-7.688, -2.173, -8.449], [-4.613, 2.18, -8.45], [-6.157, 3.262, -8.471], [-4.618, -3.263, -6.94], [-3.079, -0.003, -6.946], [-1.542, -3.262, -6.94], [-4.618, -7.622, -6.922], [-6.157, -4.351, -6.934], [-7.698, -3.265, -6.92], [-4.616, 1.088, -6.922], [-3.08, -4.352, -6.938], [-6.157, 0.003, -6.925], [-3.079, -8.71, -6.926], [-4.617, -2.177, -5.392], [-6.156, -5.44, -5.391], [-4.616, 2.178, -5.384], [-6.157, -1.088, -5.387], [-1.54, -2.177, -5.391], [-3.079, -5.44, -5.394], [-4.618, -6.531, -5.386], [-3.079, -1.088, -5.398], [-7.697, -2.175, -5.384], [-6.157, 3.263, -5.388], [-3.079, 0.0, -3.848], [-4.618, -3.265, -3.848], [-6.157, -4.354, -3.848], [-4.618, 1.088, -3.848], [0.0, 0.0, -3.848], [-1.539, -3.265, -3.848], [-3.079, -4.354, -3.848], [-1.539, 1.088, -3.848], [-6.157, 0.0, -3.848], [-7.696, -3.265, -3.848], [-4.618, -6.531, -2.309], [-3.079, -1.088, -2.309], [-4.618, -2.177, -2.309], [-6.157, -5.442, -2.309], [-7.696, -2.177, -2.309], [-6.157, 3.265, -2.309], [-1.539, -2.177, -2.309], [-3.079, -5.442, -2.309], [-4.618, 2.177, -2.309], [-6.157, -1.088, -2.309], [-3.079, -4.354, -0.77], [-1.539, 1.088, -0.77], [-3.079, 0.0, -0.77], [-4.618, -3.265, -0.77], [-6.157, 0.0, -0.77], [-7.696, -3.265, -0.77], [0.0, 0.0, -0.77], [-1.539, -3.265, -0.77], [-6.157, -4.354, -0.77], [-4.618, 1.088, -0.77], [-1.539, -2.177, 0.77], [-3.079, -5.442, 0.77], [-4.618, -6.531, 0.77], [-3.079, -1.088, 0.77], [-4.618, 2.177, 0.77], [-6.157, -1.088, 0.77], [-7.696, -2.177, 0.77], [-6.157, 3.265, 0.77], [-4.618, -2.177, 0.77], [-6.157, -5.442, 0.77], [0.0, 0.0, 2.309], [-1.539, -3.265, 2.309], [-3.079, -4.354, 2.309], [-1.539, 1.088, 2.309], [-6.157, -4.354, 2.309], [-4.618, 1.088, 2.309], [-6.157, 0.0, 2.309], [-7.696, -3.265, 2.309], [-3.079, 0.0, 2.309], [-4.618, -3.265, 2.309], [-7.696, -2.177, 3.848], [-6.157, 3.265, 3.848], [-1.539, -2.177, 3.848], [-3.079, -5.442, 3.848], [-4.618, -2.177, 3.848], [-6.157, -5.442, 3.848], [-4.618, 2.177, 3.848], [-6.157, -1.088, 3.848], [-4.618, -6.531, 3.848], [-3.079, -1.088, 3.848], [-6.157, -0.004, 5.395], [-7.689, -3.265, 5.398], [0.005, 0.004, 5.371], [-1.539, -3.262, 5.383], [-3.086, 0.004, 5.393], [-4.615, -3.266, 5.401], [-6.16, -4.358, 5.376], [-4.626, 1.087, 5.42], [-3.07, -4.351, 5.373], [-1.54, 1.084, 5.393], [-6.172, -5.469, 6.888], [-3.06, -5.471, 6.882], [-6.163, 3.255, 6.898], [-1.551, -2.158, 6.914], [-4.617, -6.519, 6.926], [-4.614, -2.189, 6.954], [-7.686, -2.195, 6.961], [-3.087, -1.074, 6.958], [-6.148, -1.094, 6.959], [-4.626, 2.16, 6.996], [-3.084, -8.648, 8.358], [-1.567, -3.225, 8.4], [-6.214, -4.368, 8.394], [-3.006, -4.4, 8.408], [-4.594, -7.521, 8.479], [-4.613, -3.379, 8.447], [-3.038, 0.07, 8.482], [-6.198, 0.069, 8.472], [-7.698, -3.249, 8.534], [-4.632, 1.149, 8.622], [-4.779, -2.316, 10.008], [-7.499, -1.781, 10.381], [-4.713, 3.277, 10.4], [-1.981, -2.5, 10.437], [-4.629, -4.92, 10.53], [-1.272, 0.702, 10.632], [-4.558, 0.114, 10.724], [-3.172, 1.964, 12.358], [-4.477, -2.496, 12.403], [-6.565, 0.724, 12.41], [-7.935, -3.599, 12.414], [-2.988, -5.166, 12.573], [-1.861, -0.89, 12.713], [-4.044, -0.13, 14.137], [-2.451, -3.051, 14.209], [-6.941, -1.574, 14.013], [-5.535, -4.517, 13.97], [-3.976, -7.359, 14.045], [-5.534, 2.782, 13.964], [-6.286, 0.607, 16.132], [-4.772, -2.359, 16.124], [-3.201, -5.256, 16.113], [-7.815, -3.757, 16.063], [-3.221, 2.079, 16.084], [-1.656, -0.816, 16.121], [-2.44, -3.019, 17.737], [-7.014, -1.565, 17.823], [-5.545, -4.497, 17.864], [-3.996, -7.383, 17.856], [-5.498, 2.772, 17.796], [-4.013, -0.138, 17.746], [-6.281, 0.609, 19.557], [-4.744, -2.276, 19.522], [-3.194, -5.158, 19.478], [-7.826, -3.755, 19.461], [-3.243, 1.985, 19.484], [-1.666, -0.912, 19.506], [-2.448, -2.986, 21.622], [-7.08, -1.556, 21.586], [-5.58, -4.498, 21.452], [-3.979, -7.412, 21.372], [-5.396, 2.779, 21.622], [-3.997, -0.175, 21.644]]}, "structure_relaxed_in_r2scan": {"lattice_angstrom": [[-6.157, 4.354, 0.0], [-3.079, -8.707, 0.0], [-2.867, -2.041, 38.605]], "species": ["Pd", "Pd", "Pd", "Pd", "Pd", "Pd", "Zr", "Zr", "Zr", "Zr", "Zr", "Zr", "Si", "C", "C", "C", "C", "Si", "Si", "Si", "Si", "C", "Si", "Si", "Si", "C", "C", "Si", "Si", "C", "C", "Si", "C", "C", "C", "Si", "Si", "C", "Si", "C", "Si", "Si", "C", "C", "Si", "C", "C", "Si", "C", "C", "Si", "Si", "Si", "Si", "C", "Si", "C", "Si", "C", "Si", "C", "Si", "C", "Si", "C", "Si", "C", "Si", "C", "Si", "C", "Si", "C", "Si", "C", "Si", "C", "Si", "C", "Si", "C", "Si", "C", "Si", "C", "Si", "C", "Si", "C", "Si", "C", "Si", "C", "Si", "C", "Si", "C", "Si", "C", "Si", "C", "Si", "C", "Si", "C", "Si", "C", "Si", "C", "Si", "C", "Si", "C", "Si", "C", "Si", "C", "Si", "C", "Si", "C", "Si", "C", "Si", "C", "Si", "C", "Si", "C", "Si", "C", "Si", "C", "C", "C", "C", "Si", "Si", "Si", "Si", "C", "C", "Si", "Si", "C", "Si", "Si", "C", "C", "Si", "Si", "C", "C", "Si", "Zr", "Zr", "Zr", "Zr", "Zr", "Zr", "Pd", "Pd", "Pd", "Pd", "Pd", "Pd", "Zr", "Zr", "Zr", "Zr", "Zr", "Zr", "Zr", "Zr", "Zr", "Zr", "Zr", "Zr", "Pd", "Pd", "Pd", "Pd", "Pd", "Pd", "Zr", "Zr", "Zr", "Zr", "Zr", "Zr", "Zr", "Zr", "Zr", "Zr", "Zr", "Zr"], "cartesian_positions_angstrom": [[-6.939, 1.181, -15.761], [-7.966, -3.444, -15.704], [-6.648, -5.954, -15.554], [-1.68, -0.329, -15.431], [-5.264, -2.086, -15.577], [-3.678, -4.674, -15.566], [-3.029, -7.28, -13.467], [-3.048, -2.055, -13.779], [-3.078, 1.153, -13.43], [-5.918, 2.723, -13.77], [-6.472, -0.492, -13.585], [-5.883, -4.067, -13.526], [-3.036, -4.613, -13.191], [-3.086, -0.997, -11.695], [-6.125, -5.456, -11.619], [-6.155, -1.0, -11.475], [-3.053, -5.571, -11.52], [-7.569, -2.192, -11.469], [-4.632, -6.536, -11.421], [-4.661, -2.11, -11.576], [-1.492, -2.058, -11.569], [-6.113, 3.423, -11.621], [-4.626, 2.262, -11.456], [-6.126, -4.378, -10.034], [-3.08, -0.002, -10.067], [-4.597, -3.273, -10.05], [-1.536, -3.222, -10.049], [-6.153, 0.056, -9.994], [-3.054, -4.356, -10.045], [-4.613, -7.643, -9.94], [-7.646, -3.287, -9.959], [-3.052, -8.683, -10.018], [-4.61, 1.114, -9.979], [-3.081, -1.08, -8.501], [-6.133, -5.441, -8.47], [-4.611, -2.173, -8.489], [-1.538, -2.157, -8.486], [-3.059, -5.435, -8.483], [-4.602, -6.531, -8.439], [-6.144, -1.067, -8.464], [-7.669, -2.167, -8.451], [-4.602, 2.191, -8.446], [-6.144, 3.273, -8.48], [-4.61, -3.258, -6.939], [-3.074, 0.004, -6.941], [-1.532, -3.255, -6.941], [-4.608, -7.62, -6.911], [-6.146, -4.346, -6.931], [-7.687, -3.26, -6.919], [-4.608, 1.096, -6.918], [-3.068, -4.345, -6.938], [-6.147, 0.009, -6.925], [-3.069, -8.704, -6.929], [-4.613, -2.174, -5.393], [-6.151, -5.438, -5.389], [-4.611, 2.18, -5.383], [-6.153, -1.084, -5.387], [-1.535, -2.174, -5.393], [-3.075, -5.436, -5.393], [-4.614, -6.528, -5.382], [-3.074, -1.086, -5.396], [-7.692, -2.172, -5.384], [-6.152, 3.266, -5.39], [-3.079, 0.0, -3.848], [-4.618, -3.265, -3.848], [-6.157, -4.354, -3.848], [-4.618, 1.088, -3.848], [0.0, 0.0, -3.848], [-1.539, -3.265, -3.848], [-3.079, -4.354, -3.848], [-1.539, 1.088, -3.848], [-6.157, 0.0, -3.848], [-7.696, -3.265, -3.848], [-4.618, -6.531, -2.309], [-3.079, -1.088, -2.309], [-4.618, -2.177, -2.309], [-6.157, -5.442, -2.309], [-7.696, -2.177, -2.309], [-6.157, 3.265, -2.309], [-1.539, -2.177, -2.309], [-3.079, -5.442, -2.309], [-4.618, 2.177, -2.309], [-6.157, -1.088, -2.309], [-3.079, -4.354, -0.77], [-1.539, 1.088, -0.77], [-3.079, 0.0, -0.77], [-4.618, -3.265, -0.77], [-6.157, 0.0, -0.77], [-7.696, -3.265, -0.77], [0.0, 0.0, -0.77], [-1.539, -3.265, -0.77], [-6.157, -4.354, -0.77], [-4.618, 1.088, -0.77], [-1.539, -2.177, 0.77], [-3.079, -5.442, 0.77], [-4.618, -6.531, 0.77], [-3.079, -1.088, 0.77], [-4.618, 2.177, 0.77], [-6.157, -1.088, 0.77], [-7.696, -2.177, 0.77], [-6.157, 3.265, 0.77], [-4.618, -2.177, 0.77], [-6.157, -5.442, 0.77], [0.0, 0.0, 2.309], [-1.539, -3.265, 2.309], [-3.079, -4.354, 2.309], [-1.539, 1.088, 2.309], [-6.157, -4.354, 2.309], [-4.618, 1.088, 2.309], [-6.157, 0.0, 2.309], [-7.696, -3.265, 2.309], [-3.079, 0.0, 2.309], [-4.618, -3.265, 2.309], [-7.696, -2.177, 3.848], [-6.157, 3.265, 3.848], [-1.539, -2.177, 3.848], [-3.079, -5.442, 3.848], [-4.618, -2.177, 3.848], [-6.157, -5.442, 3.848], [-4.618, 2.177, 3.848], [-6.157, -1.088, 3.848], [-4.618, -6.531, 3.848], [-3.079, -1.088, 3.848], [-6.149, -0.001, 5.404], [-7.674, -3.264, 5.394], [0.016, 0.011, 5.369], [-1.526, -3.25, 5.386], [-3.077, 0.014, 5.397], [-4.599, -3.259, 5.402], [-6.143, -4.353, 5.368], [-4.619, 1.092, 5.413], [-3.053, -4.346, 5.377], [-1.526, 1.093, 5.396], [-6.142, -5.466, 6.867], [-3.021, -5.462, 6.889], [-6.139, 3.285, 6.898], [-1.527, -2.123, 6.913], [-4.583, -6.508, 6.935], [-4.587, -2.176, 6.961], [-7.659, -2.198, 6.959], [-3.067, -1.047, 6.964], [-6.129, -1.093, 6.971], [-4.608, 2.171, 6.98], [-3.07, -8.63, 8.372], [-1.52, -3.17, 8.4], [-6.154, -4.354, 8.344], [-2.937, -4.359, 8.396], [-4.555, -7.469, 8.529], [-4.578, -3.383, 8.439], [-3.012, 0.118, 8.482], [-6.182, 0.072, 8.502], [-7.652, -3.279, 8.545], [-4.604, 1.182, 8.61], [-4.541, -2.395, 10.094], [-7.364, -1.87, 10.452], [-4.592, 3.358, 10.357], [-1.82, -2.635, 10.51], [-4.547, -5.038, 10.415], [-1.262, 0.6, 10.678], [-4.535, 0.157, 10.699], [-3.139, 1.924, 12.36], [-5.081, -2.412, 12.498], [-6.699, 0.163, 12.484], [-8.08, -3.726, 12.49], [-3.224, -5.544, 12.607], [-2.198, -0.926, 12.688], [-4.291, -0.254, 14.137], [-2.702, -3.212, 14.051], [-7.26, -1.75, 14.232], [-5.756, -4.644, 13.924], [-4.17, -7.577, 14.153], [-5.79, 2.57, 13.722], [-6.492, 0.55, 16.087], [-4.984, -2.505, 16.102], [-3.464, -5.35, 16.087], [-8.044, -4.039, 16.041], [-3.454, 1.955, 16.023], [-1.873, -1.044, 16.041], [-2.654, -3.19, 17.816], [-7.291, -1.714, 17.616], [-5.67, -4.616, 17.874], [-4.176, -7.542, 17.713], [-5.717, 2.648, 17.917], [-4.138, -0.268, 17.657], [-6.445, 0.345, 19.484], [-4.937, -2.366, 19.51], [-3.355, -5.368, 19.489], [-7.977, -3.772, 19.45], [-3.387, 1.873, 19.428], [-1.871, -0.968, 19.44], [-2.551, -3.183, 21.372], [-7.238, -1.729, 21.817], [-5.752, -4.566, 21.391], [-4.169, -7.518, 21.48], [-5.645, 2.651, 21.294], [-4.144, -0.243, 21.613]]}}], "notes_on_the_results": {"notes": ["the search could add or remove atoms at the chemical potentials given, as if from a reservoir, and the interface energy includes what that gained; had the two crystals been their only source, with pure elements left over, the same cells would give 1.45 J/m², or less if those elements reacted in turn"]}, "run_times": ["structure search with the learned potential PET-MAD (196 atoms): 1,369 s on 16 vCPUs (AMD EPYC).", "r²SCAN relaxation in our DFT code (196 atoms): 428 s on 16 vCPUs (Intel Xeon).", "r²SCAN single point in our DFT code (196 atoms): 1,333 s on 16 vCPUs (Intel Xeon)."]}